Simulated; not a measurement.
{"formula": "Na2Pb2(CO3)3", "space_group": "Amm2", "property": "effective masses", "method": {"name": "r²SCAN without spin–orbit coupling or phonons, as the bare bands' conductivity masses, averaged over each edge's carriers at 300 K", "program": "The DFT code and BoltzTraP2 26.3.1", "known_error": "Without spin–orbit coupling, masses in compounds of Tl, Pb, Bi, Po or At can be far off, and in our tests on two lead chalcogenides were about four times the measured ones or more."}, "notes": ["A carrier's mass is the harmonic mean over directions.", "The distance to the next band is the least at one k-point, among the states within 0.1 eV of the edge.", "Spin–orbit coupling on its heavy atoms can change the masses markedly.", "Coordinates of k are in the reciprocal axes of the conventional cell.", "The remaining notes are on the crystal's structure and ground state.", "The gap in r²SCAN is typically 20 to 30% too narrow, by our tests.", "With spin–orbit coupling a gap in r²SCAN is usually too narrow, so it needn't be nearer the real one than the gap without."], "values": {"electron_mass_mₑ": 0.67, "electron_masses_by_direction_mₑ": {"along a": 0.47, "along b": 0.81, "along c": 0.9}, "electron_density_of_states_mass_mₑ": 0.77, "effective_density_of_conduction_states_at_300_K_per_cm3": 1.7e+19, "conduction_bottom_at": "zone-boundary point k = (0.5, 0, 0)", "distance_to_the_next_conduction_band_eV": 0.4, "hole_mass_mₑ": 1.2, "hole_masses_by_direction_mₑ": {"along a": 0.88, "along b": 1.0, "along c": 2.6}, "hole_density_of_states_mass_mₑ": 1.3, "effective_density_of_valence_states_at_300_K_per_cm3": 3.5e+19, "valence_top_at": "zone-boundary point k = (0.5, 1, 0)", "distance_to_the_next_valence_band_eV": 0.46}, "structure": {"cell": {"a": 5.142, "b": 11.768, "c": 7.443}, "sites": [["Na", "2a", 0, 0, 0], ["Na", "2b", 0.5, 0, 0.3006], ["Pb", "4d", 0, 0.216, 0.4147], ["C", "2a", 0, 0, 0.6163], ["C", "4e", 0.5, 0.1917, 0.0697], ["O", "2a", 0, 0, 0.4401], ["O", "4d", 0, 0.0949, 0.6997], ["O", "4e", 0.5, 0.2123, 0.487], ["O", "8f", 0.283, 0.143, 0.1106]], "relaxed_in": "r²SCAN", "starting_structure": "a guess, made by putting other elements into another crystal's structure, and relaxing or resizing it with learned potentials"}, "ground_state": {"method": "r²SCAN", "program": "dft", "energy_above_hull_meV_per_atom": 1, "magnetic_order": "none"}, "run_times": {"this_property": ["r²SCAN single point with band energies, 2 runs (16 atoms, 54 k-points): 16 s (bands at 23 k-points) and 18 s (bands at 52 k-points) on 4 vCPUs (AMD EPYC).", "r²SCAN single point with band energies, 4 runs (16 atoms, 54 k-points): from 12 s (bands at 252 k-points) to 20 s (bands at 320 k-points) on 16 vCPUs (AMD EPYC), summing to 61 s.", "BoltzTraP2, band interpolation and Boltzmann transport (16 atoms, 3 bands, 511 irreducible k-points): 16 s on 4 vCPUs (Intel Xeon).", "Together these used 20 vCPU-minutes."]}}